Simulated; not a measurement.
{"formula": "C4H12F3FeN2O4S", "space_group": "P-1", "property": "orbital make-up of the electronic states", "method": {"name": "r²SCAN+rVV10, with Löwdin's projections of the states", "program": "our DFT code", "known_error": "In our tests on 61 crystals, our DFT code and VASP agreed within 0.05 eV on a centre and 1 point on a share nine times in ten, but another choice of orbitals often changes a share by 10 to 60% of itself, and typically moves a centre by 0.1 eV, or by 0.3 for an early metal's d and 0.7 for a metal's p."}, "notes": ["Our DFT code projects the states on free atoms' orbitals, made orthogonal by Löwdin's method, and our own script averages over energy, so counts and shares are approximate.", "A shell's centre is the mean energy of the middle 80% of its filled states, over all its element's atoms, and its marks are the means around their 10% and 90% points. Its count includes its share of the bonds, so a formally empty shell has one too.", "Energies are from the valence-band top, and states are counted down to −12 eV. A shell may have gaps between its marks, so its centre is a mean and needn't be a level. Weight in a distant band can pull a mark far out, and the centre too.", "The shares of the highest filled and the lowest empty state are means over any states that are degenerate with them. Those within 0.3 eV can differ, since a flatter band nearby can outweigh that state.", "The rest of the states lies in shells that aren't named, such as most elements' outer s, or in no orbital, as between the atoms. Most metals' empty p shells aren't projected on, so their neighbours' counts and shares take in part of that weight.", "The remaining notes are on the crystal's structure and ground state.", "Without a U, the gap in r²SCAN+rVV10 of a compound with moments on an open d shell can be several times too narrow.", "r²SCAN+rVV10 can choose the wrong magnetic order, or give one to a crystal that really has none."], "caution": "Some of these results are doubtful; see the notes after them.", "structure": {"cell": {"a": 7.308, "b": 8.35, "c": 8.479, "alpha": 70.79, "beta": 73.2, "gamma": 69.27}, "sites": [["N", "2i", 0.0776, 0.1496, 0.4329], ["N", "2i", 0.3009, 0.5149, 0.9928], ["H", "2i", 0.0882, 0.1761, 0.3033], ["H", "2i", 0.137, 0.8452, 0.3425], ["H", "2i", 0.1319, 0.2374, 0.4556], ["H", "2i", 0.1581, 0.5939, 0.9824], ["H", "2i", 0.2217, 0.6977, 0.5288], ["H", "2i", 0.2103, 0.9527, 0.6265], ["H", "2i", 0.2484, 0.4578, 0.2593], ["H", "2i", 0.3074, 0.3871, 1.0011], ["H", "2i", 0.3178, 0.6542, 0.1499], ["H", "2i", 0.3589, 0.9606, 0.4167], ["H", "2i", 0.402, 0.5732, 0.7281], ["H", "2i", 0.4102, 0.7243, 0.8311], ["Fe", "1a", 0, 0, 0], ["Fe", "1d", 0.5, 0, 0], ["C", "2i", 0.1339, 0.8309, 0.4754], ["C", "2i", 0.2103, 0.968, 0.4942], ["C", "2i", 0.3476, 0.5168, 0.1518], ["C", "2i", 0.4386, 0.5854, 0.8382], ["O", "2i", 0.0916, 0.1658, 0.7845], ["O", "2i", 0.1095, 0.4509, 0.7845], ["O", "2i", 0.2747, 0.3258, 0.5397], ["O", "2i", 0.4054, 0.1983, 0.7985], ["S", "2i", 0.2187, 0.2907, 0.7256], ["F", "2i", 0.0461, 0.8323, 0.876], ["F", "2i", 0.2726, 0.9109, 0.0417], ["F", "2i", 0.3543, 0.1572, 0.14]], "relaxed_in": "r²SCAN+rVV10", "starting_structure": "a measured one from the Crystallography Open Database"}, "values": {"filled_shells": {"N 2p": {"electrons_per_atom": 3.6, "centre_eV": -7.0, "lower_mark_eV": -10.3, "upper_mark_eV": -3.1}, "H 1s": {"electrons_per_atom": 0.6, "centre_eV": -5.57, "lower_mark_eV": -9.8, "upper_mark_eV": -2.8}, "Fe 3d": {"electrons_per_atom": 5.6, "centre_eV": -4.11, "lower_mark_eV": -6.3, "upper_mark_eV": -1.0}, "C 2p": {"electrons_per_atom": 2.9, "centre_eV": -4.9, "lower_mark_eV": -8.6, "upper_mark_eV": -2.7}, "O 2p": {"electrons_per_atom": 4.9, "centre_eV": -2.82, "lower_mark_eV": -7.0, "upper_mark_eV": -0.4}, "S 3p": {"electrons_per_atom": 1.2, "centre_eV": -6.02, "lower_mark_eV": -7.5, "upper_mark_eV": -3.1}, "F 2p": {"electrons_per_atom": 5.7, "centre_eV": -3.16, "lower_mark_eV": -5.6, "upper_mark_eV": -1.7}}, "shares_within_0.3_eV_of_the_valence_band_top_percent": {"O 2p": 59, "Fe 3d": 21, "F 2p": 18, "the rest": 2}, "shares_within_0.3_eV_of_the_conduction_band_bottom_percent": {"Fe 3d": 90, "O 2p": 4, "F 2p": 4, "the rest": 1}, "shares_of_the_highest_filled_state_percent": {"O 2p": 56, "Fe 3d": 23, "F 2p": 18, "the rest": 2}, "shares_of_the_lowest_empty_state_percent": {"Fe 3d": 92, "F 2p": 4, "O 2p": 3, "the rest": 1}}, "ground_state": {"method": "r²SCAN+rVV10", "program": "our DFT code", "energy_above_hull_meV_per_atom": 128, "magnetic_order": "ferrimagnetic"}, "notes_on_the_results": {"notes": ["What a shell has below the lowest energy that is counted, as in the 2s bands of N, O and F, is left out, so its count can be short. That limit may run through a band here, so the marks and centres of N 2p may depend on it.", "The remaining notes are on the crystal's structure and ground state.", "Its opposed Fe moments are equal, as in an antiferromagnet, and it counts as ferrimagnetic only because no symmetry relates their sites."]}, "run_times": {"this_property": ["Our DFT code, r²SCAN+rVV10 single point with density of states (54 atoms, 4×4×4 k-mesh, 504-point k-mesh for the density of states, spin-polarised): 16 min on 16 vCPUs (AMD EPYC)."]}}